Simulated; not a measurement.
{"formula": "Sr4Ag3Ga", "space_group": "Pmm2", "property": "relaxed structure and formation energy", "method": {"name": "r²SCAN", "program": "dft", "known_error": "On alloys and other crystals with few anions or none in our tests, it missed measured formation enthalpies by 0.05 eV per atom and volumes by 1.5% on average. Its competing phases and elements may have used any of our builds. Put on one zero, their energies agreed within 0.13 meV per atom in nine of ten, but about one magnetic run in fifty ended in another state."}, "notes": ["A learned potential took the relaxation's first steps, and DFT finished it. No distortion of lower symmetry was looked for, except any that an order of spins or orbitals brings, so the crystal may be unstable against one.", "The hull is built from a list of measured and predicted phases of these elements, in the same method. Most of those were relaxed by a learned potential and then loosely by DFT, which in a few left the potential's cell as it was.", "In our tests the cohesive energies of 22 transition metals missed by 0.4 eV per atom on average, and a compound carries its elements' errors in proportion.", "The states at the Fermi level are averaged over about 0.1 eV.", "A label such as Sr1 counts that element's sites, in the structure's order.", "The formation energy is relative to fcc Sr (ferromagnetic in r²SCAN, unlike the real metal; the moments lower that metal by about 8 meV per Sr atom), fcc Ag and α-Ga.", "Our list of phases has no other structure of this formula, so none was compared."], "structure": {"cell": {"a": 4.458, "b": 4.785, "c": 11.817}, "sites": [["Sr", "1a", 0, 0, 0], ["Sr", "1b", 0, 0.5, 0.2785], ["Sr", "1c", 0.5, 0, 0.4979], ["Sr", "1d", 0.5, 0.5, 0.7831], ["Ag", "1a", 0, 0, 0.7065], ["Ag", "1b", 0, 0.5, 0.5719], ["Ag", "1c", 0.5, 0, 0.1975], ["Ga", "1d", 0.5, 0.5, 0.0759]], "relaxed_in": "r²SCAN", "before_relaxation": {"source": "a calculated one from the Alexandria database", "space_group": "Pmm2", "cell": {"a": 4.41, "b": 4.811, "c": 12.035}, "sites": [["Sr", "1a", 0, 0, 0], ["Sr", "1b", 0, 0.5, 0.2807], ["Sr", "1c", 0.5, 0, 0.4994], ["Sr", "1d", 0.5, 0.5, 0.7839], ["Ag", "1a", 0, 0, 0.7106], ["Ag", "1b", 0, 0.5, 0.5702], ["Ag", "1c", 0.5, 0, 0.203], ["Ga", "1d", 0.5, 0.5, 0.0742]]}}, "values": {"formation_energy_eV_per_atom": -0.313, "energy_above_hull_meV_per_atom": 30, "cohesive_energy_eV_per_atom": 2.64, "band_gap_eV": 0.0, "states_at_fermi_level_per_eV_per_atom": 0.67, "unenhanced_sommerfeld_coefficient_mJ_per_K2_per_mol_of_atoms": 1.59, "density_g_per_cm3": 4.9, "volume_Å3_per_atom": 31.51, "magnetic_order": "none", "dimensions_of_bonding": 3, "is_polar": true, "nearest_neighbours_Å": {"Ag–Ga": 2.79, "Ag–Ag": 2.87, "Sr–Ag": 3.23, "Sr–Ga": 3.27}, "neighbours": {"Sr1": "3 Ag (2 at 3.23 and 1 at 3.47 Å), 4 Ga at 3.39 Å and 6 Sr (2 at 4.07 and 4 at 4.15 Å)", "Sr2": "2 Ga at 3.27 Å, 5 Ag (4 at 3.41 and 1 at 3.47 Å) and 6 Sr (2 at 4.07 and 4 at 4.17 Å)", "Sr3": "7 Ag (2 at 3.32, 4 at 3.38 and 1 at 3.55 Å) and 6 Sr (2 at 4.13 and 4 at 4.17 Å)", "Sr4": "6 Ag (2 at 3.35 and 4 at 3.39 Å), 1 Ga at 3.46 Å and 6 Sr (2 at 4.13 and 4 at 4.15 Å)", "Ag1 and Ag2": "2 Ag at 2.87 Å (113° apart) and 7 Sr at 3.32 to 3.47 Å", "Ag3": "2 Ga at 2.79 Å (118° apart) and 7 Sr (2 at 3.23, 4 at 3.41 and 1 at 3.55 Å)", "Ga": "2 Ag at 2.79 Å (118° apart) and 7 Sr (2 at 3.27, 4 at 3.39 and 1 at 3.46 Å)"}, "lowest_mixture_of_other_formulas": [{"formula": "SrAg", "space_group": "Pnma", "share_of_atoms": 0.75, "formation_energy_eV_per_atom": -0.289, "structure_is_from": "the Materials Project"}, {"formula": "Sr8Ga7", "space_group": "P2_13", "share_of_atoms": 0.208, "formation_energy_eV_per_atom": -0.481, "structure_is_from": "the Materials Project"}, {"formula": "SrGa2", "space_group": "P6/mmm", "share_of_atoms": 0.042, "formation_energy_eV_per_atom": -0.602, "structure_is_from": "the Materials Project"}], "energy_above_that_mixture_meV_per_atom": 30}, "notes_on_the_results": {"notes": ["The relaxed crystal is itself among the listed phases, one from Alexandria.", "Weak moments appear on a coarse mesh of k-points, but the finest leaves only a net 0.16 μB in its cell of 8 atoms, which counts as a trace."]}, "run_times": {"relaxation_and_ground_state": ["The learned potential PET-MAD, first guess at the structure, which DFT may not use (8 atoms): 13 s on 4 vCPUs (AMD EPYC).", "r²SCAN single point, 4 runs (8 atoms): from 19 s (128 k-points, light settings) to 54 s (40 k-points, spin-polarised) on 4 vCPUs (AMD EPYC), summing to 2.4 min.", "r²SCAN single point (8 atoms, 336 k-points, spin-polarised): 34 s on 16 vCPUs (AMD EPYC).", "r²SCAN relaxation, 3 runs (8 atoms, spin-polarised): from 37 s (168 k-points, 6 steps) to 64 s (336 k-points, 5 steps) on 16 vCPUs (AMD EPYC), summing to 2.5 min.", "r²SCAN single point with band energies (8 atoms, 192 k-points, bands at 158 k-points): 17 s on 16 vCPUs (AMD EPYC).", "Together these used 64 vCPU-minutes."]}}